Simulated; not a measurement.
{"series": "Ti adatoms at steps of Re", "what_changes": "the step", "about": "These values are gathered from the members' own records, and the series may have further members that aren't given here. A pair of members is compared in the methods that have both. The methods disagree on it if two put it in opposite orders, each by more than any stated margin, and it's otherwise too close to tell if one is within that margin. Signs are counted likewise. A percentage is null where the mean size is within the margin. Agreement between methods doesn't show that they're right.", "quantities": [{"quantity": "barrier for hopping along the step's foot, in eV", "methods_and_checks": ["Plane-wave PAW in the DFT code. Sites and paths were searched on a learned potential that was corrected to each member's first method, and were converged in every semilocal one, while any hybrid's values are single points. The steps lie only four to six rows apart, and wider terraces weren't tried. That, the slab's thinness and its k-mesh can each move a small value by a large part of itself. A barrier for hopping is the highest saddle on the lowest route that was found from the adatom's lowest site to a copy of it, less that site's energy. Against 5 measured barriers along steps, r²SCAN+rVV10's median error is 35% (0.27 eV), and against 10 measured Ehrlich–Schwoebel barriers it is 0.15 eV (120% of their mean size), with 0.68 eV the worst. PBEsol's are 39% and 136%, and RPBE's 30% and 98%. Always guessing the median measured value would err by 18% and 0.05 eV (44%), so both miss our marks. It was noticed afterwards that one measured descent probably counts from a trap at the step's brink. Counted so, r²SCAN+rVV10's median error falls to 0.10 eV (85%), which still misses. Real steps have kinks, at which descent can be easier."], "members": [{"member": "a B step (with a triangular microfacet) of Re(0001)", "r²SCAN+rVV10": 0.005, "PBEsol": 0.039, "RPBE": 0.0}, {"member": "an A step (with a square microfacet) of Re(0001)", "r²SCAN+rVV10": 0.325, "PBEsol": 0.367, "RPBE": 0.336}], "agreement": {"margin": 0.02, "all methods": {"on_each_member's_sign": {"agree": 1, "disagree": 0, "too_close_to_tell": 1}, "on_each_pair's_order": {"agree": 1, "disagree": 0}}, "PBEsol against r²SCAN+rVV10": {"on_each_member's_sign": {"agree": 1, "disagree": 0, "too_close_to_tell": 1}, "on_each_pair's_order": {"agree": 1, "disagree": 0}, "mean_difference": 0.038, "mean_absolute_difference_as_percent_of_the_mean_size": 23.0, "mean_absolute_difference_in_changes_between_members_as_percent_of_their_mean_size": 2.5}, "RPBE against r²SCAN+rVV10": {"on_each_member's_sign": {"agree": 1, "disagree": 0, "too_close_to_tell": 1}, "on_each_pair's_order": {"agree": 1, "disagree": 0}, "mean_difference": 0.003, "mean_absolute_difference_as_percent_of_the_mean_size": 4.8, "mean_absolute_difference_in_changes_between_members_as_percent_of_their_mean_size": 5.0}}}, {"quantity": "Ehrlich–Schwoebel barrier, by a hop, in eV", "methods_and_checks": ["Plane-wave PAW in the DFT code. Sites and paths were searched on a learned potential that was corrected to each member's first method, and were converged in every semilocal one, while any hybrid's values are single points. The steps lie only four to six rows apart, and wider terraces weren't tried. That, the slab's thinness and its k-mesh can each move a small value by a large part of itself. An Ehrlich–Schwoebel barrier is the descent's saddle less that of the terrace's hop. Against 5 measured barriers along steps, r²SCAN+rVV10's median error is 35% (0.27 eV), and against 10 measured Ehrlich–Schwoebel barriers it is 0.15 eV (120% of their mean size), with 0.68 eV the worst. PBEsol's are 39% and 136%, and RPBE's 30% and 98%. Always guessing the median measured value would err by 18% and 0.05 eV (44%), so both miss our marks. It was noticed afterwards that one measured descent probably counts from a trap at the step's brink. Counted so, r²SCAN+rVV10's median error falls to 0.10 eV (85%), which still misses. Real steps have kinks, at which descent can be easier."], "members": [{"member": "a B step (with a triangular microfacet) of Re(0001)", "r²SCAN+rVV10": 1.175, "PBEsol": 1.147, "RPBE": 1.041}, {"member": "an A step (with a square microfacet) of Re(0001)", "r²SCAN+rVV10": 0.828, "PBEsol": 0.741, "RPBE": 0.688}], "agreement": {"margin": 0.02, "all methods": {"on_each_member's_sign": {"agree": 2, "disagree": 0}, "on_each_pair's_order": {"agree": 1, "disagree": 0}}, "PBEsol against r²SCAN+rVV10": {"on_each_member's_sign": {"agree": 2, "disagree": 0}, "on_each_pair's_order": {"agree": 1, "disagree": 0}, "mean_difference": -0.0575, "mean_absolute_difference_as_percent_of_the_mean_size": 5.7, "mean_absolute_difference_in_changes_between_members_as_percent_of_their_mean_size": 17.0}, "RPBE against r²SCAN+rVV10": {"on_each_member's_sign": {"agree": 2, "disagree": 0}, "on_each_pair's_order": {"agree": 1, "disagree": 0}, "mean_difference": -0.137, "mean_absolute_difference_as_percent_of_the_mean_size": 13.7, "mean_absolute_difference_in_changes_between_members_as_percent_of_their_mean_size": 1.7}}}, {"quantity": "Ehrlich–Schwoebel barrier, by exchange, in eV", "methods_and_checks": ["Plane-wave PAW in the DFT code. Sites and paths were searched on a learned potential that was corrected to each member's first method, and were converged in every semilocal one, while any hybrid's values are single points. The steps lie only four to six rows apart, and wider terraces weren't tried. That, the slab's thinness and its k-mesh can each move a small value by a large part of itself. An Ehrlich–Schwoebel barrier is the descent's saddle less that of the terrace's hop. Against 5 measured barriers along steps, r²SCAN+rVV10's median error is 35% (0.27 eV), and against 10 measured Ehrlich–Schwoebel barriers it is 0.15 eV (120% of their mean size), with 0.68 eV the worst. PBEsol's are 39% and 136%, and RPBE's 30% and 98%. Always guessing the median measured value would err by 18% and 0.05 eV (44%), so both miss our marks. It was noticed afterwards that one measured descent probably counts from a trap at the step's brink. Counted so, r²SCAN+rVV10's median error falls to 0.10 eV (85%), which still misses. Real steps have kinks, at which descent can be easier."], "members": [{"member": "a B step (with a triangular microfacet) of Re(0001)", "r²SCAN+rVV10": 1.19, "PBEsol": 1.116, "RPBE": 1.064}, {"member": "an A step (with a square microfacet) of Re(0001)", "r²SCAN+rVV10": 0.971, "PBEsol": 0.906, "RPBE": 0.866}], "agreement": {"margin": 0.02, "all methods": {"on_each_member's_sign": {"agree": 2, "disagree": 0}, "on_each_pair's_order": {"agree": 1, "disagree": 0}}, "PBEsol against r²SCAN+rVV10": {"on_each_member's_sign": {"agree": 2, "disagree": 0}, "on_each_pair's_order": {"agree": 1, "disagree": 0}, "mean_difference": -0.0695, "mean_absolute_difference_as_percent_of_the_mean_size": 6.4, "mean_absolute_difference_in_changes_between_members_as_percent_of_their_mean_size": 4.1}, "RPBE against r²SCAN+rVV10": {"on_each_member's_sign": {"agree": 2, "disagree": 0}, "on_each_pair's_order": {"agree": 1, "disagree": 0}, "mean_difference": -0.115, "mean_absolute_difference_as_percent_of_the_mean_size": 10.7, "mean_absolute_difference_in_changes_between_members_as_percent_of_their_mean_size": 9.6}}}, {"quantity": "energy at the step's foot, from the terrace, in eV", "methods_and_checks": ["Plane-wave PAW in the DFT code. Sites and paths were searched on a learned potential that was corrected to each member's first method, and were converged in every semilocal one, while any hybrid's values are single points. The steps lie only four to six rows apart, and wider terraces weren't tried. That, the slab's thinness and its k-mesh can each move a small value by a large part of itself. It is negative where the step's foot binds the adatom more strongly than the terrace does. It wasn't checked against measurements."], "members": [{"member": "a B step (with a triangular microfacet) of Re(0001)", "RPBE": -0.615}, {"member": "an A step (with a square microfacet) of Re(0001)", "r²SCAN+rVV10": -1.015, "PBEsol": -1.054, "RPBE": -0.934}]}, {"quantity": "adsorption energy at the step's foot, in eV", "methods_and_checks": ["Plane-wave PAW in the DFT code. Sites and paths were searched on a learned potential that was corrected to each member's first method, and were converged in every semilocal one, while any hybrid's values are single points. The steps lie only four to six rows apart, and wider terraces weren't tried. That, the slab's thinness and its k-mesh can each move a small value by a large part of itself. An adsorption energy is from the clean slab and the free atom, and is negative where the atom binds. Against 26 measured adsorption energies of metal atoms, nearly all on metals, r²SCAN+rVV10's median error is 26% (0.53 eV; always guessing the measured median gives 15%), and it binds too strongly in 21. That misses our mark of 10%."], "members": [{"member": "a B step (with a triangular microfacet) of Re(0001)", "r²SCAN+rVV10": -5.721, "PBEsol": -6.663, "RPBE": -5.465}, {"member": "an A step (with a square microfacet) of Re(0001)", "r²SCAN+rVV10": -6.109, "PBEsol": -7.024, "RPBE": -5.856}], "agreement": {"margin": 0.02, "all methods": {"on_each_member's_sign": {"agree": 2, "disagree": 0}, "on_each_pair's_order": {"agree": 1, "disagree": 0}}, "PBEsol against r²SCAN+rVV10": {"on_each_member's_sign": {"agree": 2, "disagree": 0}, "on_each_pair's_order": {"agree": 1, "disagree": 0}, "mean_difference": -0.929, "mean_absolute_difference_as_percent_of_the_mean_size": 15.7, "mean_absolute_difference_in_changes_between_members_as_percent_of_their_mean_size": 7.0}, "RPBE against r²SCAN+rVV10": {"on_each_member's_sign": {"agree": 2, "disagree": 0}, "on_each_pair's_order": {"agree": 1, "disagree": 0}, "mean_difference": 0.255, "mean_absolute_difference_as_percent_of_the_mean_size": 4.3, "mean_absolute_difference_in_changes_between_members_as_percent_of_their_mean_size": 0.8}}}]}